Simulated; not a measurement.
{"title": "A matched pair for the selective deposition of HfO₂: HfCp₂Me₂, with Si(nPr)(OMe)₃ as the inhibitor, on W(110) and on Si₃N₄", "precursor": "HfCp₂Me₂ [bis(cyclopentadienyl)dimethylhafnium]", "inhibitor": "Si(nPr)(OMe)₃ [trimethoxy(propyl)silane]", "co-reactant": "H₂O [water]", "series": ["Selective deposition: each precursor, after Si(nPr)(OMe)₃ [trimethoxy(propyl)silane], on two surfaces. The first is bare W(110), and the second is amorphous Si₃N₄ with 4.3 NH₂ and 4.3 NH per nm²", "Selective deposition: HfCp₂Me₂ [bis(cyclopentadienyl)dimethylhafnium], after each inhibitor, on two surfaces. The first is bare W(110), and the second is amorphous Si₃N₄ with 4.3 NH₂ and 4.3 NH per nm²"], "method": "Plane-wave PAW DFT, on periodic slabs. Learned potentials quenched any glass and proposed the poses and paths, and r²SCAN+rVV10 refined the lowest, so it gives the structures, bond lengths and charges. The other functionals' energies are single points on those structures, with hybrids only where the slab has a gap. A lower pose or path may exist, and only a few sorts of first reaction were searched. On a layer those were up to three sorts at what is left of the surface, and one attack on the inhibitor.", "known_errors": "Such calculations failed our test of whether they predict a measured selectivity. A kinetic rule, which we fixed beforehand, turned their energies into a call of growth on one surface, on the other, or with no selectivity. It was right for 22 of 50 published cases (44%), where always saying “no selectivity” is right for 25. Of the 25 selective cases it got 6 and had 3 backwards, and it called 9 of the other 25 selective. Where all the functionals agreed it was right for 19 of 38. On 24 further cases it got 11, as does that same guess. This tests the slabs, the energies and that rule together, and says nothing of any one energy's accuracy. The simpler comparisons of rates that are given here weren't tested themselves, and neither they nor the methods' agreement should be read as a forecast of whether or where a film grows. Each surface is one small, ideal patch, which is taken to stay as it is. A rate is that of the most reactive site that was found, however scarce, so a face with few such sites can seem as reactive as one with many. Steps, grain boundaries, dirt, later reactions, the precursor's decomposition in the gas and the growth of nuclei are left out, so a ratio of first steps' rates isn't a film's selectivity. This method's transition states missed our check against measurements: r²SCAN+rVV10 put 18 of 19, mostly of small molecules on silicon and metals, lower against the gas than experiments do, and was off by 0.38 eV on average (76% of their mean size, or 3.7 decades in a rate at 250 °C), and rev-vdW-DF2 by 0.30 eV (59%). A second check judged r²SCAN+rVV10's mean errors by pass marks that we fixed beforehand. Its measurements are mostly of small molecules, and its desorptions mostly of weakly bound ones, near 200 K. The 55 free-energy barriers to desorption from metals were 22% off, mostly too high, which passes, but is no better than guessing one value for all (rev-vdW-DF2 was 30% off, mostly too low, and misses). Without Au and Ag r²SCAN+rVV10's error is 32%, which would miss. The 31 on bare oxides and graphite were 18% off, which passes (rev-vdW-DF2 was 29% off, and misses). The 20 prefactors of desorption were 1.5 decades off, mostly too high, which only just passes, but is no better than guessing one value for all. The 16 free-energy barriers to a first reaction on metals were 26% off, mostly too low, which misses (rev-vdW-DF2 was 26% off, mostly too low, and misses). The 14 free-energy barriers to a layer's decomposition on metals were 51% off, mostly too high, which misses, and is no better than guessing one value for all (rev-vdW-DF2 was 50% off, and misses). The worst was four times too high, in a perfect layer that left its fragments no free site, and 3 more layers gave no value. The 10 chances that a precursor reacts at a collision were 4.2 decades off, too high in 8, which misses, and is no better than guessing one value for all (rev-vdW-DF2 was 4.0 decades off, too high in 8, and misses). About half of those references are our estimates from the dose that saturates a face, whereas the calculation is for its best site. The 12 chances that H₂ or CH₄ reacts at a collision with a metal were 1.6 decades off, too high in 12, which passes (rev-vdW-DF2 was 1.0 decades off, too high in 10, and passes). The 43 full layers' densities were 27% off, which misses. On metals the outcome was right for 42 of 43 molecules that react on heating, and 18 of 27 that leave whole, which misses. Another 5 of its slowest cases hadn't ended. No rate was checked for a precursor of Mo, Ru or Hf, on a native oxide, or for any precursor on a layer. The Si₃N₄ slab isn't in its lowest form. The values here count from the slab as it was prepared, unless they say otherwise.", "definitions": "Energies are electronic ones, in eV, with no zero-point term. A binding energy, a top and a reaction energy count from the surface and the molecule apart, and are negative where they lie lower. A reaction's top is its highest saddle, or what stands in for one, and its products may lie higher still. Its barrier is that top above the whole molecule's bound state, as it's given. No barrier was searched between that state and the gas or a path's start, so the desorption barrier is taken as the binding's size. A reaction's values are those of the site where its path was followed, and its product may lie lower at another. A table of the fastest reaction's rates takes each method's own fastest at each temperature. But on a layer each reaction's way in from the gas was followed too, and gives the top where it's the harder step. A layer's loss counts from the intact layer, with any co-reactant apart. It's that of one of the better-held molecules, so a weaker one may go sooner, and the last ones later. A method that has no value for it is given r²SCAN+rVV10's in the fates. Those and the uptakes are a freshly dosed layer's, before any co-reactant. A star marks what is bound to the surface, and ·H a molecule or ligand that has taken up a hydrogen.", "rates": {"about": "Rates are by transition-state theory, from each named method's energies on r²SCAN+rVV10's structures, with a value for each temperature. The spread is the range of the methods' logarithms. rev-vdW-DF2 and optB88-vdW are close kin, so their agreement shows little. Gases are ideal, with their translation, rigid rotation, symmetry number and spin. Calculated vibrations are r²SCAN+rVV10's harmonic ones, of the whole molecule and of the surface's light atoms that it engages. A small imaginary one counts as real, and any under 50 cm⁻¹ is raised to that. Estimated vibrations come from a rule of ours, which turns a gas's rigid motions into soft vibrations and is fitted to calculated ones, so their prefactors are only typical ones. On 919 calculated states, most of them outside that fit, it misses the free energy's thermal part by 12% on average (about 13-fold in a rate at 280 °C), and by far more with bulky ligands, so it's shifted to match a like calculated state where there is one. For a bulky precursor that is bonded or reacting on an insulator's layer, that shift instead comes from fits of ours to how tightly its structure is held, made on about 4,000 calculated states. With each face left out in turn, they miss those states' thermal part by 5% on average (about threefold in a rate at 250 °C). They're less sure in the most crowded states, and at a top that is no saddle. On a conductor's layer the same fits are used, and are less sure, since they were made on insulators. They're corrected there by half of their mean miss on the clean face, for that precursor or else for others. Every site is taken to cover 0.2 nm², to match the calculated one, to ignore its neighbours and to trap each molecule that strikes it while it's empty. Desorption follows from that by detailed balance. “At once” marks a constant over kT/h, about 10¹³ s⁻¹, where this theory fails and no spread is given. A reaction's rate is how fast an unreacted site is converted for good, if that were its only reaction. A product can fall back until its by-product leaves, or until a further step uses it up, which is assumed to take a second. Only the time that a site spends unreacted is counted, so a rate can exceed that step's. A layer's group that leaves as a molecule counts as lost only once it's in the gas. An H atom that splits off an arriving molecule on a metal is assumed not to return. The rate includes the wait for a molecule, so it can't exceed the collisions, and methods that all reach that limit may still differ on the barrier. Tunnelling, other conformers and a weakly bound molecule's free gliding are left out, so the spread isn't the whole error. These are single steps on an ideal face, and not rates of growth.", "celsius": [150, 250, 350], "pressures_Pa": {"precursor": 10, "inhibitor": 100, "co-reactant": 100}}, "surfaces": {"W(110)": {"is": "bare W(110)", "work_function_eV": {"r²SCAN+rVV10": 4.99}}, "Si₃N₄": {"is": "amorphous Si₃N₄ with 4.3 NH₂ and 4.3 NH per nm²", "note": "This is one patch of 1.2 nm² of one glass, whose sites differ from each other and from other patches'. Its top has tetrahedra that share an edge, which may be unusually reactive.", "slab's_band_edges_from_the_vacuum_eV": {"r²SCAN+rVV10": {"highest_filled": -4.53, "lowest_empty": -0.76}, "HSE06-D3(BJ)": {"highest_filled": -5.15, "lowest_empty": -0.75}}}}, "precursor_on_the_clean_surfaces": {"Si₃N₄": {"cell": "1.16 nm², 105 atoms before the gas, 1×1 k-points and 510 eV", "whole_molecule": {"held_by": "no bond or hydrogen bond, going by distances", "shortest_distances_Å": {"its C to the face's H": 2.35}, "bader_charge_of_the_bound_molecule_e": 0.0, "binding_energy_eV": {"r²SCAN+rVV10": -0.86, "rev-vdW-DF2": -0.73, "optB88-vdW": -0.98, "HSE06-D3(BJ)": -0.98, "ωB97M-V": -0.98, "spread": "0.25 eV (29%)"}, "vibrations": "calculated", "desorption": {"log10_prefactor_per_second_at_250_C": 17.7, "log10_rate_constant_per_second": {"r²SCAN+rVV10": [8.7, 10.4, 11.6], "rev-vdW-DF2": [10.3, 11.7, 12.7], "optB88-vdW": [7.3, 9.3, 10.6], "HSE06-D3(BJ)": [7.3, 9.3, 10.6], "ωB97M-V": [7.4, 9.4, 10.7], "spread": [3.0, 2.1]}}}, "fastest_reaction_by_r²SCAN+rVV10_at_250_C": {"equation": "N–H* + HfCp₂Me₂ → N–Hf(C₅H₅)₂Me* + CH₄", "sort": "exchange of its Me with the face's N–H", "lengths_at_its_top_Å": {"N–H, parting": 1.29, "Hf–C, parting": 2.62, "H–C, forming": 1.43, "Hf–N, forming": 2.3}, "reaction_energy_with_the_by_product_in_the_gas_eV": {"r²SCAN+rVV10": -1.81, "rev-vdW-DF2": -1.7, "optB88-vdW": -1.92, "HSE06-D3(BJ)": -1.97, "ωB97M-V": -1.87, "spread": "0.27 eV (15%)"}, "desorption_barrier_of_the_by_product_eV": {"r²SCAN+rVV10": 0.2, "rev-vdW-DF2": 0.18, "optB88-vdW": 0.26, "HSE06-D3(BJ)": 0.21, "ωB97M-V": 0.22, "spread": "0.08 eV (40%)"}, "vibrations": "calculated", "log10_prefactor_per_second_at_250_C": 10.8}, "other_reactions": [{"equation": "N–H* + HfCp₂Me₂ → N–Hf(C₅H₅)Me₂* + CpH", "doubts": ["Its top is the highest structure on the lowest way through all that DFT's search calculated, and may be no true saddle."], "r²SCAN+rVV10": {"reaction_energy_with_the_by_product_in_the_gas_eV": 0.52, "the_same_with_the_product_settled_to_a_lower_form_which_the_rates_do_not_use_eV": 0.32}}]}}, "inhibitor_on_the_clean_surfaces": {"W(110)": {"cell": "1.13 nm², 64 atoms before the gas, 3×3 k-points and 540 eV", "doubts": ["Some of these results are doubtful; see the notes after them."], "whole_molecule": {"held_by": "2 bonds between its Si and the face's W and 4 bonds between its O and the face's W", "shortest_distances_Å": {"its Si to the face's W": 2.61, "its O to the face's W": 2.15}, "its_most_stretched_bond": "Si–O, by 26%", "bader_charge_of_the_bound_molecule_e": -0.95, "binding_energy_eV": {"r²SCAN+rVV10": -2.41, "rev-vdW-DF2": -2.03, "optB88-vdW": -2.0, "spread": "0.41 eV (17%)"}, "vibrations": "calculated", "desorption": {"log10_prefactor_per_second_at_250_C": 21.8, "log10_rate_constant_per_second": {"r²SCAN+rVV10": [-6.4, -1.0, 2.6], "rev-vdW-DF2": [-1.8, 2.7, 5.8], "optB88-vdW": [-1.5, 3.0, 6.0], "spread": [4.9, 4.0, 3.4]}}}, "fastest_reaction_by_r²SCAN+rVV10_at_250_C": {"equation": "Si(nPr)(OMe)₃ → C₆H₁₅O₃Si* + H*, by C–H scission", "doubts": ["Some of these results are doubtful; see the notes after them."], "sort": "scission of one of its C–H bonds", "lengths_at_its_top_Å": {"C–H, parting": 1.46}, "bader_charge_of_the_gas's_atoms_at_its_end_e": -1.93, "vibrations": "calculated and estimated", "log10_prefactor_per_second_at_250_C": 13.6, "notes_on_the_results": {"doubts": ["In its product's settled form a further bond (Si–O) is 53% longer than in the gas, and so has all but parted.", "Its reaction energy is that of a lower form of the product, to which no way was calculated."]}}, "other_reactions": [{"equation": "Si(nPr)(OMe)₃ → Si(nPr)(OMe)₂* + OMe*", "doubts": ["Some of these results are doubtful; see the notes after them."], "notes_on_the_results": {"doubts": ["Its reaction energy is that of a lower form of the product, to which no way was calculated."]}}], "notes_on_the_results": {"doubts": ["The bound molecule has a bond far longer than in the gas (Si–O, by 26%), so it's only loosely called whole."]}}, "Si₃N₄": {"cell": "1.16 nm², 105 atoms before the gas, 1×1 k-points and 540 eV", "whole_molecule": {"held_by": "3 hydrogen bonds between its O and the face's H", "shortest_distances_Å": {"its O to the face's H": 2.13}, "bader_charge_of_the_bound_molecule_e": -0.01, "binding_energy_eV": {"r²SCAN+rVV10": -0.92, "rev-vdW-DF2": -0.81, "optB88-vdW": -1.1, "HSE06-D3(BJ)": -0.98, "ωB97M-V": -1.02, "spread": "0.29 eV (32%)"}, "vibrations": "calculated", "desorption": {"log10_prefactor_per_second_at_250_C": 19.6, "log10_rate_constant_per_second": {"r²SCAN+rVV10": [10.0, 11.8, 13.1], "rev-vdW-DF2": [11.3, 12.9, "at once"], "optB88-vdW": [7.8, 10.1, 11.6], "HSE06-D3(BJ)": [9.3, 11.3, 12.6], "ωB97M-V": [8.8, 10.9, 12.3], "spread": [3.5, 2.8, null]}}}, "fastest_reaction_by_r²SCAN+rVV10_at_250_C": {"equation": "N–H* + Si(nPr)(OMe)₃ → N–Si(nPr)(OMe)₂* + MeOH", "sort": "exchange of its OMe with the face's N–H", "lengths_at_its_top_Å": {"N–H, parting": 1.06, "Si–O, parting": 2.54, "H–O, forming": 1.56, "Si–N, forming": 1.83}, "reaction_energy_with_the_by_product_in_the_gas_eV": {"r²SCAN+rVV10": -0.14, "rev-vdW-DF2": -0.08, "optB88-vdW": -0.25, "HSE06-D3(BJ)": -0.33, "ωB97M-V": -0.2, "spread": "0.25 eV (179%)"}, "desorption_barrier_of_the_by_product_eV": {"r²SCAN+rVV10": 0.53, "rev-vdW-DF2": 0.48, "optB88-vdW": 0.59, "HSE06-D3(BJ)": 0.5, "ωB97M-V": 0.55, "spread": "0.11 eV (21%)"}, "vibrations": "calculated", "log10_prefactor_per_second_at_250_C": 10.9}}}, "inhibitor_layers": {"W(110)": {"form": "a layer of SiC₅H₁₃O₂ and CH₂O from Si(nPr)(OMe)₃, held by Si–W and O–W bonds (Si(nPr)(OMe)₃ → SiC₅H₁₃O₂* + CH₂O* + ½ H₂)", "doubts": ["Some of these results are doubtful; see the notes after them."], "molecules_in_the_cell": 3, "molecules_per_nm2": 2.0, "height_Å": 6.3, "bonds_to_the_face_of_its_largest_fragment": {"Si–W": {"for_each_molecule": 1.0, "mean_Å": 2.51}, "O–W": {"for_each_molecule": 2.0, "mean_Å": 2.21}}, "share_of_the_face_hidden_from_above": 0.98, "widest_opening_from_above_Å": 0.8, "widest_opening_with_one_missing_Å": 5.0, "energy_of_adding_the_first_eV": {"r²SCAN+rVV10": -2.94, "rev-vdW-DF2": -2.58, "optB88-vdW": -2.53, "spread": "0.41 eV (14%)"}, "loss_by_heat": {"equation": "C₅H₁₃O₂Si* → C₃H₇* + C₂H₆O₂Si*", "doubts": ["Some of these results are doubtful; see the notes after them."], "vibrations": "estimated", "notes_on_the_results": {"doubts": ["By r²SCAN+rVV10 at 250 °C its product mostly falls back, so its rate of crossing is an upper limit on its decomposing by this path.", "A stretch of its way has no located saddle, and a higher one may lie there.", "Its top has no imaginary vibration among the atoms that were moved, so it's very flat, or needs more of the face to move.", "In C₅H₁₃O₂Si* → C₃H₇* + C₂H₆O₂Si* nothing was followed to the gas. Its products lie where the path ended, which may be far above their lowest places. So the molecule may decompose nearly as fast as it crosses that top.", "Its molecules also rest on the face by a fully bonded N, O or S. Scissions at that atom weren't searched, so the layer may go far sooner than this."]}}, "notes_on_the_results": {"doubts": ["The program warned of the cell with 4 molecules (density in vacuum)."]}}, "Si₃N₄": {"no_layer": "No layer was built, since by r²SCAN+rVV10 the whole molecule leaves within a second even at 100 °C, and no reaction that was found would leave a lasting product within an hour at 1 kPa and up to 400 °C."}}, "precursor_on_a_full_layer": {"W(110)": {"note": "These take the layer as given, though r²SCAN+rVV10 doesn't show it to stay at 350 °C.", "not_searched": ["The clean face's reaction HfCp₂Me₂ → C₁₂H₁₅Hf* + H*, by C–H scission wasn't searched here."], "whole_molecule": {"held_by": "no bond or hydrogen bond, going by distances", "shortest_distances_Å": {"its C to an inhibitor's H": 2.62}, "height_of_its_Hf_above_the_undisturbed_layer's_highest_heavy_atom_Å": 0.8, "bader_charge_of_the_bound_molecule_e": 0.01, "binding_energy_eV": {"r²SCAN+rVV10": -0.81, "rev-vdW-DF2": -0.71, "optB88-vdW": -1.02, "spread": "0.31 eV (38%)"}, "vibrations": "estimated", "desorption": {"log10_prefactor_per_second_at_250_C": 17.8, "log10_rate_constant_per_second": {"r²SCAN+rVV10": [9.5, 11.1, 12.1], "rev-vdW-DF2": [10.6, 12.0, 12.9], "optB88-vdW": [6.9, 9.0, 10.4], "spread": [3.7, 3.0, 2.5]}}}, "fastest_reaction_by_r²SCAN+rVV10_at_250_C": {"equation": "HfCp₂Me₂ → Hf(C₅H₅)₂Me* + Me*", "doubts": ["Some of these results are doubtful; see the notes after them."], "sort": "scission of its Hf–Me bond", "lengths_at_its_top_Å": {"Hf–C, parting": 3.12}, "vibrations": "estimated", "log10_prefactor_per_second_at_250_C": 10.7, "notes_on_the_results": {"doubts": ["Its saddle wasn't followed down to the reactants and the products.", "Its product has a HfC₁₁H₁₃ with no bond to the face or the layer. Whether that would stay wasn't calculated.", "The search moved inhibitors by up to 2.4 Å across the face, and the energies include that. No barrier to those moves was calculated, so the layer may block more than this shows."]}}, "other_reactions": [{"equation": "[CH₂O]* + HfCp₂Me₂ → Me* + [CH₂O]Hf(C₅H₅)₂Me*, where the inhibitor's group is in square brackets", "doubts": ["Some of these results are doubtful; see the notes after them."], "notes_on_the_results": {"doubts": ["At 250 °C its product mostly falls back.", "Its saddle wasn't followed down to the reactants and the products."]}}]}}, "precursor_on_a_layer_with_one_molecule_missing": {"W(110)": {"note": "These take the layer as given, though r²SCAN+rVV10 doesn't show it to stay at 350 °C.", "not_searched": ["No further reaction was searched, since in the learned potential the precursor reacts freely with the face itself."], "whole_molecule": {"held_by": "bonding of its C to the face's W", "shortest_distances_Å": {"its C to the face's W": 2.16}, "height_of_its_Hf_above_the_undisturbed_layer's_highest_heavy_atom_Å": -0.9, "bader_charge_of_the_bound_molecule_e": -1.19, "binding_energy_eV": {"r²SCAN+rVV10": -1.86, "rev-vdW-DF2": -1.54, "optB88-vdW": -1.56, "spread": "0.32 eV (17%)"}, "vibrations": "estimated", "desorption": {"log10_prefactor_per_second_at_250_C": 20.1, "log10_rate_constant_per_second": {"r²SCAN+rVV10": [-1.8, 5.2], "rev-vdW-DF2": [1.9, 5.4, 7.7], "optB88-vdW": [1.7, 5.2, 7.6]}}}, "notes_on_the_results": {"doubts": ["The search met a form of the layer that lies 0.20 eV below the one that it was given, and its energies count from that."]}}}, "comparison": {"about": "These are calculated steps on ideal slabs, and no forecast of whether or where a film grows, even where the methods agree. A rule that we built on such steps called 22 of 50 published cases of selective deposition rightly (44%), where always saying “no selectivity” gets 25. What follows comes from the same states as the rates above. The precursor's uptake is how often an empty site gains it for at least a second. Where the bound molecule stays that long, every collision is assumed to count, less any that a calculated saddle before that state turns back. Otherwise it's the collisions times the chance of its likeliest reaction that leaves its central atom there. It has a range where a product can fall back or carry that atom off, or where the whole molecule, if it ignored its neighbours, would fill most sites but leaves within a second, as the further step that uses that state up takes a second or no time. Where r²SCAN+rVV10 has a by-product leave within that second, its calculated exit is the further step, and gives no range. By our own criterion the inhibitor stays where a lone molecule takes the layer's form within 100 s at 100 Pa, and then can't return to the gas within a second. A form that loses an H to a metal, or an acidic one to a bare metallic nitride's N or a metal's adsorbed O (whose hop to the metal is assumed), stays instead unless it's over 0.2 eV uphill in free energy, with that H adsorbed or gone as H₂ at 0.1 Pa, and always where we lack the H's energy. The layer is then taken to be complete, unless heat removes one of its molecules, or takes one over the top of a scission on a metal (other than a β hydrogen's), within a second, which may only thin it, and the precursor then has no rate. Nor has it where a form that wouldn't last crosses such a top, or loses one of two fragments other than H, sooner than it returns to the gas. Otherwise, where no form stays the surface is taken to be clean, though a few molecules may still break there, and where only another form does, whose layer wasn't calculated, the precursor has no rate. A layer is full by our own cut-off on what a further molecule gains, and a missing molecule's site is as it was before the inhibitor came. Further bonds, cross-links and reactions of a molecule's leftover ligands are left out, and only a few sorts of loss were searched. A form that has given off a by-product is assumed not to return, though on a hydroxylated oxide it might, by taking a neighbouring OH's proton.", "the_inhibitor's_fate": {"W(110)": {"note": "These leave out a possible way of decomposing, which wasn't searched.", "r²SCAN+rVV10": ["stays unless it decomposes", "stays unless it decomposes", "may decompose"], "rev-vdW-DF2": ["stays unless it decomposes", "stays unless it decomposes", "may decompose"], "optB88-vdW": ["stays unless it decomposes", "stays unless it decomposes", "may decompose"]}, "Si₃N₄": {"r²SCAN+rVV10": ["reacts too slowly to stay", "reacts too slowly to stay", "reacts too slowly to stay"], "rev-vdW-DF2": ["reacts too slowly to stay", "reacts too slowly to stay", "reacts too slowly to stay"], "optB88-vdW": ["reacts too slowly to stay", "reacts too slowly to stay", "reacts too slowly to stay"], "HSE06-D3(BJ)": ["reacts too slowly to stay", "reacts too slowly to stay", "reacts too slowly to stay"], "ωB97M-V": ["reacts too slowly to stay", "reacts too slowly to stay", "reacts too slowly to stay"]}}, "log10_of_the_precursor's_uptake_on_W(110)_over_that_on_Si₃N₄": {"without the inhibitor": {"r²SCAN+rVV10": [8.1, 7.9, 7.7], "rev-vdW-DF2": [9.5, 9.0, 8.7], "optB88-vdW": [7.0, 7.0, 7.0], "spread": [2.5, 2.0, 1.7]}}, "at_250_C": {"the inhibitor": "By r²SCAN+rVV10, on W(110) the inhibitor stays unless it decomposes, and on Si₃N₄ it reacts too slowly to stay. On W(110) heat breaks up a better-held molecule of the layer in very roughly 10^2 s (C₅H₁₃O₂Si* → C₃H₇* + C₂H₆O₂Si*, +1.3 eV), though its fragments lie so high, where its path ended, that they would nearly always rejoin. What that leaves can differ from the calculated gap. On W(110) the layer may decompose far sooner than calculated, by a scission that wasn't searched. On W(110) each of its molecules keeps a reactive group on its Si, whose further reactions are left out. On W(110) no rate is given for the layer's loss by H₂O.", "without the inhibitor": "By r²SCAN+rVV10, on W(110) the precursor binds by 4.4 eV and stays, and is assumed to be taken up at every collision, which is an upper limit, as any barrier on its way in is left out. On W(110) its bound state already has a bond far longer than in the gas, and so is partly reacted. On Si₃N₄ the precursor is taken up by reacting (N–H* + HfCp₂Me₂ → N–Hf(C₅H₅)₂Me* + CH₄), at about 10^-4 s⁻¹. Its calculated uptake is at least tenfold faster on W(110) by all 3 methods."}}, "run_times": {"about": "Measured hours of all the calculations that this pair draws on, most of which other records share. A card is a GPU.", "programs": ["dft", "dft", "PET-MAD-S 1.6.0", "simple-dftd3 1.7"], "r²SCAN+rVV10": {"core_hours": 2070.89, "card_hours": 0.45}, "rev-vdW-DF2": {"core_hours": 158.36}, "optB88-vdW": {"core_hours": 167.9}, "HSE06-D3(BJ)": {"core_hours": 0.27, "card_hours": 0.1}, "ωB97M-V": {"core_hours": 0.73, "card_hours": 0.2}, "searches, and other runs": {"core_hours": 601.22, "card_hours": 0.21}}}